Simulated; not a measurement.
{"formula": "Na2SeO4", "space_group": "Fddd", "property": "Seebeck coefficient against doping and temperature", "of": {"carriers": "electrons"}, "method": {"name": "Boltzmann equation at a constant relaxation time, on r²SCAN's bands with spin–orbit coupling", "program": "The DFT code and BoltzTraP2 26.3.1", "known_error": "In our only tests with gaps over 1 eV in r²SCAN, on three oxides and TiCoSb, whose gaps reach 2.2 eV, it fell short of all 14 measured coefficients, typically by a third."}, "notes": ["BoltzTraP2 interpolated the bands from 117 k-points that symmetry leaves distinct, and misses further points near the edges by about 1 meV.", "Each mass is that of one parabolic band with as many electrons and the same conductivity or Seebeck coefficient.", "The values without an axis are for grains of all orientations side by side.", "While one sign of carrier conducts, the coefficient depends on how the relaxation time changes with energy, and not on its length. The second set of values has scattering in proportion to the density of states, which in doped crystals missed measurements by more, nearly always falling short, and sometimes had the wrong sign.", "The highest power factor is sought among the dopings of 10¹⁷ to 10²¹ per cm³ that give the coefficient the carriers' own sign, and leave the Fermi level within 0.5 eV of the gap.", "Doping only moves the Fermi level in the static crystal's bands, which is crude at 10²¹ per cm³. Phonon drag and polarons are left out, and whether the crystal can be so doped or so heated isn't calculated.", "The remaining notes are on the crystal's structure and ground state.", "The gap in r²SCAN is typically 20 to 30% too narrow, by our tests."], "caution": "Some of these results are doubtful; see the notes after them.", "values": {"net_doping_per_cm3": [1e+18, 1e+19, 1e+20, 1e+21], "seebeck_coefficient_microvolt_per_K": {"300 K": [-412, -221, -73, null], "600 K": [-503, -307, -131, null], "900 K": [-557, -360, -175, null]}, "seebeck_coefficient_with_scattering_by_density_of_states_microvolt_per_K": {"300 K": [-362, -177, -47, null], "600 K": [-453, -259, -92, null], "900 K": [-505, -309, -128, null]}, "seebeck_coefficient_by_axis_microvolt_per_K": {"a": {"300 K": [-412, -221, -73, null], "600 K": [-503, -307, -131, null], "900 K": [-556, -360, -174, null]}, "b": {"300 K": [-413, -221, -73, null], "600 K": [-503, -308, -132, null], "900 K": [-557, -360, -175, null]}, "c": {"300 K": [-412, -221, -73, null], "600 K": [-503, -307, -131, null], "900 K": [-557, -360, -175, null]}}, "conductivity_over_relaxation_time_1e18_per_ohm_m_s": {"300 K": [0.052, 0.52, 4.9, null], "600 K": [0.05, 0.5, 4.8, null], "900 K": [0.048, 0.48, 4.7, null]}, "conductivity_over_relaxation_time_by_axis_1e18_per_ohm_m_s": {"a": {"300 K": [0.054, 0.54, 5.2, null], "600 K": [0.052, 0.52, 5.0, null], "900 K": [0.05, 0.5, 4.9, null]}, "b": {"300 K": [0.055, 0.54, 5.2, null], "600 K": [0.053, 0.53, 5.1, null], "900 K": [0.051, 0.51, 5.0, null]}, "c": {"300 K": [0.047, 0.46, 4.4, null], "600 K": [0.045, 0.45, 4.3, null], "900 K": [0.043, 0.43, 4.2, null]}}, "fermi_level_above_the_conduction_band_bottom_eV": {"300 K": [-0.06, 0.01, 0.14, null], "600 K": [-0.17, -0.05, 0.12, null], "900 K": [-0.31, -0.13, 0.09, null]}, "conductivity_mass_in_electron_masses": {"300 K": [0.54, 0.55, 0.57, null], "600 K": [0.56, 0.56, 0.59, null], "900 K": [0.58, 0.59, 0.6, null]}, "seebeck_mass_in_electron_masses": {"300 K": [0.53, 0.53, 0.54, null], "600 K": [0.54, 0.54, 0.55, null], "900 K": [0.55, 0.55, 0.55, null]}, "highest_power_factor_over_relaxation_time_1e10_W_per_m_K2_s": {"300 K": 3.0, "600 K": 8.3, "900 K": 15}, "doping_at_that_power_factor_per_cm3": {"300 K": 4e+19, "600 K": 9e+19, "900 K": 2e+20}, "seebeck_coefficient_at_that_power_factor_microvolt_per_K": {"300 K": -129, "600 K": -136, "900 K": -138}, "gap_of_these_bands_eV": 4.38}, "structure": {"origin_choice": 2, "cell": {"a": 6.091, "b": 10.09, "c": 12.549}, "sites": [["Na", "16f", 0.125, 0.4403, 0.125], ["Se", "8a", 0.125, 0.125, 0.125], ["O", "32h", 0.03, 0.2763, 0.4477]], "relaxed_in": "r²SCAN", "starting_structure": "a measured one from the Crystallography Open Database"}, "ground_state": {"method": "r²SCAN", "program": "dft", "energy_above_hull_meV_per_atom": 0, "magnetic_order": "none"}, "notes_on_the_results": {"notes": ["The bands have a gap of 4.38 eV, against a gap of 4.38 eV without spin–orbit coupling.", "Within 0.3 eV of their bottom, the conduction bands have minima at Γ (one valley).", "A null Seebeck coefficient at one doping is where the Fermi level would lie over 0.5 eV beyond the gap, which wasn't calculated.", "The remaining notes are on the crystal's structure and ground state.", "Learned potentials relaxed some other structures of this formula and put them higher, and DFT didn't calculate them, so one may still be lower."]}, "run_times": {"this_property": ["r²SCAN+SOC single point with band energies, 3 runs (14 atoms, 48 k-points): from 10 s (bands at 42 k-points) to 14 s (bands at 80 k-points) on 16 vCPUs (AMD EPYC), summing to 34 s.", "BoltzTraP2, band interpolation and Boltzmann transport (14 atoms, 10 bands, 117 irreducible k-points): 6 s on 4 vCPUs (AMD EPYC).", "BoltzTraP2, band interpolation and search for valleys (14 atoms, 10 bands, 117 irreducible k-points): 3 s on 4 vCPUs (AMD EPYC).", "Together these used 9.7 vCPU-minutes."]}}